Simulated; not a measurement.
{"formula": "V2SnC", "space_group": "P6_3/mmc", "property": "magnetic moments under pressure", "method": {"name": "r²SCAN, from cells of slightly less and more volume with the shape and atoms relaxed, at 0 K", "program": "dft", "known_error": "In our tests of r²SCAN on three strongly magnetic metals, the net moment's fall with pressure was within 12% of the measured one in two of them, but three times too small in YFe₂, and in 29 crystals whose d ln m/d ln V was 1 or more, another meta-GGA found no magnetic order in half, and typically differed by a factor of two in the rest."}, "notes": ["The values leave out spin–orbit coupling.", "The remaining notes are on the crystal's structure and ground state.", "r²SCAN puts grey tin, the reference for Sn, about 0.1 eV per atom too far below white tin, the metal (against the real difference in Mehl et al., arXiv:2010.07168). So a metal's formation energy can be about 0.1 eV too high for each Sn atom, as our fit to measured intermetallics also finds, with a wide scatter. That changes its energy above the hull only where elemental Sn is a competing phase."], "caution": "The crystal's structure or ground state is in some doubt; see the notes after the results.", "structure": {"cell": {"a": 3.12, "c": 12.835}, "sites": [["V", "4f", "1/3", "2/3", 0.5755], ["Sn", "2c", "1/3", "2/3", 0.25], ["C", "2a", 0, 0, 0]], "relaxed_in": "r²SCAN", "starting_structure": "a calculated one, made by putting other elements into a structure from the Materials Project or the Crystallography Open Database and relaxing it with the learned potential PET-OMat"}, "values": {"log_moment_slope_with_log_volume": 23.3, "hydrostatic_bulk_modulus_GPa": 136}, "ground_state": {"method": "r²SCAN", "program": "dft", "energy_above_hull_meV_per_atom": 44, "magnetic_order": "antiferromagnetic", "kind_of_order_is_decided_in_this_method": false}, "notes_on_the_results": {"notes": ["With 0.5% less and more volume (steps of 0.005 in ln V), and the shape and atoms relaxed, in the same magnetic order, the pressure changes by +0.688 and −0.675 GPa, which is a bulk modulus of 136 GPa. Each 1% of volume changes a by 0.33% and c by 0.35%.", "The integral of the spin density's size, which is 0.21 μB per atom, changes by −12.48% when squeezed and by +10.87% when stretched, so d ln m/d ln V is 23.35.", "The usual steps of 2%, with a looser tolerance on the forces, were set aside, since a cell's spin density had fallen by over half, or doubled. That may be the crystal's own response, in which case these results hold only for small changes of volume, or it may be numerical, as where a run ends in a higher electronic state.", "The three cells that give the values were all relaxed in the DFT code. The run times, inputs and messages also cover those of the larger steps.", "The remaining notes are on the crystal's structure and ground state.", "The magnetic order is undecided, since the lowest states are too close to rank with confidence. DFT often gives a metal weak moments that the real one lacks, so this one's may not be real."]}, "run_times": {"this_property": ["r²SCAN relaxation in a fixed cell, 9 runs (8 atoms, 1,024 k-points, spin-polarised): from 11 s (1 step) to 85 s (3 steps) on 16 vCPUs (AMD EPYC), summing to 5.1 min.", "r²SCAN relaxation in a fixed cell, 5 runs (8 atoms, 1,024 k-points, spin-polarised, 3 steps): 64 s to 2.7 min each on 4 vCPUs (Intel Xeon), summing to 8.1 min.", "Together these used 1.9 vCPU-hours."]}}